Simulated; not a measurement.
{"formula": "SnO2", "crystal": "SnO2", "space_group": "P4_2/mnm", "property": "how much a point defect lowers the lattice thermal conductivity", "of": {"defect": "Li between the atoms", "charge": 1, "unpaired_electrons": 0, "masses_amu": {"Li": 6.9}, "1e20_per_cm3_as_percent_of_the_atoms": 0.12}, "series": ["Defects between the atoms in SnO2, at a charge of +1, as scatterers of heat", "Li between the atoms in SnO2, at each charge, as a scatterer of heat", "Li between the atoms in different crystals, at a charge of +1, as a scatterer of heat"], "method": {"programs": "VASP 6.6.1 for the forces, phono3py 4.13 for three-phonon scattering and the Boltzmann equation, FourPhonon 1.3 for four-phonon scattering, and our own scripts for the sum over the three lowest branches, isotope scattering (by Tamura's formula), relaxations, force constants and T-matrix", "steps": ["The defect's spin and starting structure were taken from a separate search of ours in VASP, among several structures. By that search's energies in r²SCAN, set against HSE06's band edges, this is its stable charge for Fermi levels from 0 to 2.83 eV above the valence-band top, in a gap of 2.85 eV.", "It was relaxed in r²SCAN in supercells of 72 and 192 sites, and from r²SCAN's structure in HSE06 and in PBEsol in 72, each at that method's own lattice constants, in a uniform background charge. Its distances and stretching constants are given for the large supercell in r²SCAN, and for the small one in the other two.", "In each of those, force constants were calculated for the guest and its first neighbours, and for any far-moved or spin-bearing atoms and their neighbours, by moves of ±0.02 Å, with symmetry used for equivalent atoms. In r²SCAN's small supercell that was done for the nearest 21 atoms, out to about the second neighbours, and every method takes the outer ones' part from there. HSE06 and PBEsol take the change from the small supercell to the large one from r²SCAN. Further out, to about 9 Å, the change in the force constants comes from the defect's strain and the pure crystal's third-order constants.", "Each phonon's rate of scattering is the T-matrix's, which holds to all orders for one defect in an endless crystal (after Mingo and others, 2010). It's averaged over the defect's orientations, multiplied by the concentration, and added to the phonon's other rates. A rate that is given for a frequency is a weighted mean over the phonons within about 12% of it, each scaled to it as the fourth power (or within about 20% and as the square, for the pure crystal's). So near a sharp resonance it can be far from the rate at that very frequency. Mass and bonds interfere, so their separate parts don't add up to the whole. A resonance here is a frequency at which one scattering channel's phase shift rises through an odd multiple of π/2, where that channel scatters as strongly as it can. It may be sharp or very broad, and is counted only if the shift goes on by at least 0.1π before it falls back. The shifts are found with the crystal's spectrum smoothed over about 0.2% of its highest frequency, so a resonance that needs a sharper feature of that spectrum, such as a flat band's edge, isn't counted. In 200 tests on coarser grids of frequencies and wavevectors, 96% gave the same result within 3%. In the others the lowest resonance moved by up to 60%, or was found on only one grid.", "The pure crystal was relaxed in each method, at 0 K and with no thermal expansion. HSE06's was relaxed in r²SCAN with the hybrid's change in the forces and stress added, as found in a supercell of 72 atoms.", "Its harmonic force constants come from moving each atom by ±0.02 Å, in r²SCAN in a supercell of 192 atoms. HSE06's and PBEsol's are those, plus the method's own difference from r²SCAN in 72 atoms. Each supercell has one k-point, away from Γ, and a cutoff of 420 eV. The dipoles' long-range part has VASP's Born charges in PBEsol, and the electronic permittivity in r²SCAN from our DFT code. It's multiplied by 1.06 in HSE06 and 0.89 in PBEsol, as fitted to their distant force constants.", "Its third- and fourth-order constants were fitted to the forces in small, randomly shaken supercells, in r²SCAN and in PBEsol. HSE06 has no fit of its own. It takes r²SCAN's, with the third order multiplied by 1.00, the ratio of the two methods' cubic forces in one shaken supercell.", "The conductivity is the lattice's alone, with three-phonon, four-phonon and natural isotope scattering, and is a mean over directions unless one is named. Relaxation times were summed over a mesh of 7,225 wavevectors, except in the three lowest branches, which our own script summed over 6,000 distinct ones that crowd towards Γ. There the three- and four-phonon rates are interpolated, with the three-phonon ones near Γ calculated on meshes two and four times as fine. For longer waves than were calculated, both are taken to fall as the square of the frequency. What the full solution of the Boltzmann equation adds to the relaxation times' result was taken from a mesh of 1,053 wavevectors, and the tunnelling between branches was added."], "known_error": "This method missed our pass mark against measurements at 300 K. For 11 impurities that give few free carriers, r²SCAN's added thermal resistivity is typically off by a factor of 1.6, either way, where the mark was 1.5. The worst three are off by 2.5 to 3, and the conductivity itself typically by 22%. Of 21 pairs of their samples that differ clearly, 15 are in the right order. A twelfth impurity gave no result. No oxide or interstitial is in that check. It's much worse for dopants that give free carriers. For five in Si, 3C-SiC and GaN, the measured added resistivity is typically four times r²SCAN's, and can be far more, probably because the carriers' own scattering is left out. So these values aren't those of a crystal with that many free carriers. The change in the force constants is cut off beyond the nearest atoms, in every method alike. Against r²SCAN's own forces for a frozen sound wave, on ten dopants, that put the bonds' part of the scattering off by about 10% in the middle of the acoustic band, and by a typical factor of 1.5 (2.7 at worst) at the lowest frequencies tested, either way. Against published calculations of 12 defects, r²SCAN's added resistivity is within 40% for nine. For three shallow dopants it's about two to four times smaller than theirs, which we haven't explained."}, "results": {"r²SCAN": {"mean_conductivity_at_300_K_without_free_carriers_W_per_m_K": {"pure": 47.4, "1e17 per cm³": 47.4, "1e18 per cm³": 47.3, "1e19 per cm³": 46.4, "1e20 per cm³": 40.2, "1e21 per cm³": 23.6}, "defects_per_cm3_that_lower_it_by": {"a tenth": 5.8e+19, "half": 9.8e+20}, "with_1e20_defects_per_cm3": {"fall_at_300_K_percent": 15, "added_thermal_resistivity_at_300_K_m_K_per_kW": 3.8, "conductivity_at_300_K_with_part_of_the_scattering_W_per_m_K": {"the change of the bonds alone, as if the guest had no mass": 40.4}, "other_conductivities_W_per_m_K": {"across c, at 300 K": {"pure": 41.5, "with_defects": 34.8}, "along c, at 300 K": {"pure": 59.2, "with_defects": 51.2}, "at 200 K": {"pure": 80.8, "with_defects": 62.9}, "at 400 K": {"pure": 33.2, "with_defects": 29.4}, "at 600 K": {"pure": 20.8, "with_defects": 19.2}, "with boundaries that limit free paths to 20 nm, at 300 K": {"pure": 12.1, "with_defects": 10.9}, "with boundaries that limit free paths to 100 nm, at 300 K": {"pure": 23.9, "with_defects": 20.2}, "with boundaries that limit free paths to 1000 nm, at 300 K": {"pure": 37.8, "with_defects": 31.3}}, "below_which_half_of_the_heat_is_carried_by_relaxation_times_at_300_K": {"frequency_THz": {"pure": 3.1}, "free_path_nm": {"pure": 80}}, "mean_scattering_rates_of_phonons_at_300_K_per_ns": {"1.5 THz": {"by_the_defects": 0.75, "by_their_bonds_alone": 0.75, "in_the_pure_crystal": 15}, "2 THz": {"by_the_defects": 3.0, "by_their_bonds_alone": 2.9, "in_the_pure_crystal": 26}, "3 THz": {"by_the_defects": 23, "by_their_bonds_alone": 33, "in_the_pure_crystal": 52}, "4 THz": {"by_the_defects": 29, "by_their_bonds_alone": 27, "in_the_pure_crystal": 90}, "6 THz": {"by_the_defects": 46, "by_their_bonds_alone": 42, "in_the_pure_crystal": 170}, "8 THz": {"by_the_defects": 63, "by_their_bonds_alone": 65, "in_the_pure_crystal": 230}}}, "lowest_resonance": {"frequency_THz": 2.6}, "the_guest's_neighbours": [{"to": "4 O", "distance_Å": 1.85, "stretching_constant_eV_per_Å2": 3.9}, {"to": "4 Sn", "distance_Å": 2.64, "stretching_constant_eV_per_Å2": 3.4}], "principal_stiffnesses_against_moving_that_atom_alone_eV_per_Å2": {"Li": [3.5, 11.9, 11.9]}}, "HSE06": {"mean_conductivity_at_300_K_without_free_carriers_W_per_m_K": {"pure": 47.9, "1e17 per cm³": 47.9, "1e18 per cm³": 47.8, "1e19 per cm³": 47.0, "1e20 per cm³": 40.8, "1e21 per cm³": 24.1}, "defects_per_cm3_that_lower_it_by": {"a tenth": 6e+19, "half": "over 1e21"}, "with_1e20_defects_per_cm3": {"fall_at_300_K_percent": 15, "added_thermal_resistivity_at_300_K_m_K_per_kW": 3.6, "conductivity_at_300_K_with_part_of_the_scattering_W_per_m_K": {"the change of the bonds alone, as if the guest had no mass": 41.0}, "other_conductivities_W_per_m_K": {"across c, at 300 K": {"pure": 41.7, "with_defects": 35.1}, "along c, at 300 K": {"pure": 60.4, "with_defects": 52.4}, "at 200 K": {"pure": 82.1, "with_defects": 64.2}, "at 400 K": {"pure": 33.6, "with_defects": 29.9}, "at 600 K": {"pure": 21.0, "with_defects": 19.5}, "with boundaries that limit free paths to 20 nm, at 300 K": {"pure": 12.4, "with_defects": 11.1}, "with boundaries that limit free paths to 100 nm, at 300 K": {"pure": 24.1, "with_defects": 20.4}, "with boundaries that limit free paths to 1000 nm, at 300 K": {"pure": 38.1, "with_defects": 31.7}}, "below_which_half_of_the_heat_is_carried_by_relaxation_times_at_300_K": {"frequency_THz": {"pure": 3.1}, "free_path_nm": {"pure": 83}}, "mean_scattering_rates_of_phonons_at_300_K_per_ns": {"1.5 THz": {"by_the_defects": 0.7, "by_their_bonds_alone": 0.7, "in_the_pure_crystal": 14}, "2 THz": {"by_the_defects": 2.8, "by_their_bonds_alone": 2.8, "in_the_pure_crystal": 25}, "3 THz": {"by_the_defects": 28, "by_their_bonds_alone": 39, "in_the_pure_crystal": 51}, "4 THz": {"by_the_defects": 29, "by_their_bonds_alone": 27, "in_the_pure_crystal": 90}, "6 THz": {"by_the_defects": 46, "by_their_bonds_alone": 42, "in_the_pure_crystal": 170}, "8 THz": {"by_the_defects": 58, "by_their_bonds_alone": 57, "in_the_pure_crystal": 220}}}, "lowest_resonance": {"frequency_THz": 2.7}, "the_guest's_neighbours": [{"to": "4 O", "distance_Å": 1.85, "stretching_constant_eV_per_Å2": 3.7}, {"to": "4 Sn", "distance_Å": 2.63, "stretching_constant_eV_per_Å2": 3.6}], "principal_stiffnesses_against_moving_that_atom_alone_eV_per_Å2": {"Li": [3.4, 11.8, 11.8]}}, "PBEsol": {"mean_conductivity_at_300_K_without_free_carriers_W_per_m_K": {"pure": 38.6, "1e17 per cm³": 38.6, "1e18 per cm³": 38.5, "1e19 per cm³": 37.9, "1e20 per cm³": 33.1, "1e21 per cm³": 19.5}, "defects_per_cm3_that_lower_it_by": {"a tenth": 6.3e+19, "half": "over 1e21"}, "with_1e20_defects_per_cm3": {"fall_at_300_K_percent": 14, "added_thermal_resistivity_at_300_K_m_K_per_kW": 4.4, "conductivity_at_300_K_with_part_of_the_scattering_W_per_m_K": {"the change of the bonds alone, as if the guest had no mass": 33.1}, "other_conductivities_W_per_m_K": {"across c, at 300 K": {"pure": 33.7, "with_defects": 28.6}, "along c, at 300 K": {"pure": 48.3, "with_defects": 42.0}, "at 200 K": {"pure": 65.4, "with_defects": 51.5}, "at 400 K": {"pure": 27.1, "with_defects": 24.2}, "at 600 K": {"pure": 16.9, "with_defects": 15.7}, "with boundaries that limit free paths to 20 nm, at 300 K": {"pure": 10.9, "with_defects": 9.79}, "with boundaries that limit free paths to 100 nm, at 300 K": {"pure": 20.7, "with_defects": 17.6}, "with boundaries that limit free paths to 1000 nm, at 300 K": {"pure": 31.4, "with_defects": 26.3}}, "below_which_half_of_the_heat_is_carried_by_relaxation_times_at_300_K": {"frequency_THz": {"pure": 3.0}, "free_path_nm": {"pure": 68}}, "mean_scattering_rates_of_phonons_at_300_K_per_ns": {"1.5 THz": {"by_the_defects": 0.9, "by_their_bonds_alone": 0.9, "in_the_pure_crystal": 19}, "2 THz": {"by_the_defects": 4.8, "by_their_bonds_alone": 4.2, "in_the_pure_crystal": 33}, "3 THz": {"by_the_defects": 29, "by_their_bonds_alone": 30, "in_the_pure_crystal": 65}, "4 THz": {"by_the_defects": 26, "by_their_bonds_alone": 23, "in_the_pure_crystal": 110}, "6 THz": {"by_the_defects": 37, "by_their_bonds_alone": 35, "in_the_pure_crystal": 170}, "8 THz": {"by_the_defects": 85, "by_their_bonds_alone": 92, "in_the_pure_crystal": 310}}}, "lowest_resonance": {"frequency_THz": 2.3}, "the_guest's_neighbours": [{"to": "4 O", "distance_Å": 1.86, "stretching_constant_eV_per_Å2": 3.6}, {"to": "4 Sn", "distance_Å": 2.65, "stretching_constant_eV_per_Å2": 3.3}], "principal_stiffnesses_against_moving_that_atom_alone_eV_per_Å2": {"Li": [3.3, 11.1, 11.1]}}}, "agreement": "At 300 K, 1e20 of these defects per cm³ lower the mean conductivity by 15% in r²SCAN, 15% in HSE06 and 14% in PBEsol. So the methods agree closely on the added resistivity, whose largest value is 1.20 times the smallest. The lowest resonance is at 2.6 THz in r²SCAN, 2.7 THz in HSE06 and 2.3 THz in PBEsol.", "structure": {"host": {"cell_in_Å": {"r²SCAN": {"a": 4.765, "c": 3.207}, "HSE06": {"a": 4.756, "c": 3.194}, "PBEsol": {"a": 4.772, "c": 3.216}}, "sites_in_r²SCAN": [["Sn", "2a", 0.0, 0.0, 0.0], ["O", "4f", 0.3058, 0.3058, 0.0]], "starting_structure": "a measured one from the Crystallography Open Database"}, "the_guest's_place_in_r²SCAN_as_fractions_of_the_cell": [0.5, 0.0, 0.25], "nearby_atoms_in_r²SCAN_in_Å_from_the_guest_with_x_along_a_and_y_in_the_plane_of_a_and_b": [["Li", 0.0, 0.0, 0.0], ["O", 0.91, -1.42, -0.76], ["O", -1.42, -0.91, 0.76], ["O", -0.91, 1.42, -0.76], ["O", 1.42, 0.91, 0.76], ["Sn", -0.02, -2.51, 0.83], ["Sn", -2.51, 0.02, -0.83], ["Sn", 0.02, 2.51, 0.83], ["Sn", 2.51, -0.02, -0.83], ["O", 0.9, -1.46, 2.37], ["O", -0.9, 1.46, 2.37], ["O", -1.46, -0.9, -2.38], ["O", 1.46, 0.9, -2.38], ["Sn", -2.37, 0.0, 2.4], ["Sn", 2.37, 0.0, 2.4], ["Sn", 0.0, -2.37, -2.41], ["Sn", 0.0, 2.37, -2.41], ["O", -0.92, -3.32, -0.81], ["O", 0.92, 3.32, -0.81], ["O", 3.32, -0.92, 0.81], ["O", -3.32, 0.92, 0.81]]}, "notes": {"on all the methods": ["These values are for this defect alone, spread at random, with no clusters or precipitates. The higher concentrations may be far more than the crystal can dissolve.", "A charged defect comes with free carriers or with other defects that balance its charge, and their own scattering is left out, as is any heat that carriers conduct. For a shallow dopant, the free carriers can scatter more than the dopant does.", "The charge's pull on the ions is included only within the supercell. In 16 tests in r²SCAN, carrying it on to 11 Å by Coulomb's law typically raised the added resistivity by about 10% (from −4 to +21%), so it's probably a little low here, unless other charges screen that pull. The rates at the lowest frequencies typically rose by half, and at most nearly threefold, while some others fell. In 56 more tests it moved the lowest resonance by over 10% in about a tenth, and at most by a factor of two.", "Spin–orbit coupling is left out.", "In r²SCAN, the added resistivity at 1e20 per cm³ changes by 1.8% without the finest mesh of wavevectors, by relaxation times, and by under 0.1% if the second neighbours' own force constants come from the strain alone.", "The pure crystal's own force constants and scattering rates were calculated once beforehand, in 563 core-hours, which the runs below leave out.", "VASP prints its BRMIX warning once in a charged cell's first, rough run, since that starts from neutral atoms' density. That one is harmless."]}, "run_times": ["r²SCAN relaxation in VASP (73 atoms): 918 s on 16 vCPUs (AMD EPYC).", "r²SCAN force constants in VASP, 2 runs (73 atoms): 1,480 to 1,616 s each on 16 vCPUs (AMD EPYC).", "the change in the force constants, and the supercell's stability, 4 runs: 1 to 2 s each on 4 vCPUs (AMD EPYC).", "r²SCAN relaxation in VASP (193 atoms): 1,807 s on 32 vCPUs (Intel Xeon).", "r²SCAN force constants in VASP, 3 runs (193 atoms): 2,888 to 4,519 s each on 32 vCPUs (AMD EPYC, Intel Xeon).", "the T-matrix, and the Boltzmann equation in phono3py, 3 runs: 202 to 213 s each on 16 vCPUs (Intel Xeon).", "the scattering's phase shifts, for any resonances, 3 runs: 67 to 80 s each on 16 vCPUs (AMD EPYC).", "HSE06 relaxation in VASP (73 atoms): 679 s on 32 vCPUs (AMD EPYC).", "HSE06 force constants in VASP, 3 runs (73 atoms): 777 to 1,187 s each on 32 vCPUs (AMD EPYC, Intel Xeon).", "PBEsol relaxation in VASP (73 atoms): 149 s on 16 vCPUs (AMD EPYC).", "PBEsol force constants in VASP (73 atoms): 830 s on 16 vCPUs (AMD EPYC)."]}